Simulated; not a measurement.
{"formula": "Ga2S3", "space_group": "Cc", "property": "point defect", "of": {"defect": "interstitial H"}, "method": {"name": "HSE06 supercell at one k-point, with the atoms held where r²SCAN left them after a search in PBEsol, and corrected for its size", "program": "VASP 6.6.1, with our DFT code for the band gap and the permittivities, and pydefect 0.10.1 for the correction", "known_error": "Hydrogen's levels were 0.09 eV from measured ones on average in eight semiconductors."}, "notes": ["Charges from +1 to −1 were calculated, in a supercell of 50 atoms whose images lie 9.7 Å apart. There, at one mean-value k-point, away from Γ, VASP relaxed twelve defect structures with PBEsol, and then, with r²SCAN, the best at each charge that the defect held. A relaxation stops, often at its first step in the second functional, once it is predicted to gain under 4 meV more in the first or 8 meV in the second, and that gain is counted. One that runs out of steps may have up to 50 meV left. The size correction (after Kumagai and Oba) uses a static permittivity of 7.8 to 11.7 by axis.", "Only its likeliest places were calculated, so a lower one may have been missed. Only the nearest neighbours are listed, so longer bonds may be left out.", "The remaining notes are on the crystal's structure and ground state.", "The gap in r²SCAN is typically 20 to 30% too narrow, by our tests."], "caution": "Some of these results are doubtful; see the notes after them.", "structure": {"cell": {"a": 11.254, "b": 6.459, "c": 7.059, "beta": 121.07}, "sites": [["Ga", "4a", 0, 0.0663, 0], ["Ga", "4a", 0.159, 0.4024, 0.4902], ["S", "4a", 0.0304, 0.4128, 0.1076], ["S", "4a", 0.202, 0.0894, 0.6343], ["S", "4a", 0.3631, 0.4129, 0.117]], "relaxed_in": "r²SCAN", "starting_structure": "a measured one from the Crystallography Open Database"}, "values": {"host_band_gap_eV": 2.94, "stable_charges": [1, -1], "transition_levels": [{"charges": "+1/-1", "above_valence_band_eV": 2.11, "below_conduction_band_eV": 0.83}]}, "ground_state": {"method": "r²SCAN", "program": "our DFT code", "energy_above_hull_meV_per_atom": 0, "magnetic_order": "none"}, "notes_on_the_results": {"notes": ["VASP then ran HSE06 on four of the defect's structures and on the perfect cell, with the atoms held. Those are the states that were stable in r²SCAN or might become so, and the hybrid hasn't tested any other charge. The valence-band top is the perfect cell's highest level, moved by r²SCAN's step from its k-point to the true top, and the gap of 2.9 eV is HSE06's by our DFT code.", "As the Fermi level rises through the gap, the defect's charge goes from +1 to −1. (+1/−1) lies 2.11 eV above the valence-band top and 0.83 eV below the conduction-band bottom. It takes more than one electron at once (negative U), and there the charge 0 lies 0.62 eV higher.", "Counting from the valence-band top, the study from r²SCAN's energies, in the same gap, has (+1/−1) at 2.04 eV.", "At a charge of +1, it has 1 S at 1.40 Å. At a charge of −1, it has 1 Ga at 1.54 Å, and one Ga atom has moved 1.0 Å towards it.", "HSE06 often makes so wide a gap too narrow, by a few tenths of an eV or, in the widest, by over 2 eV, so levels may lie further from one edge or both than is given, and one just inside the true gap may be missed."]}, "run_times": {"this_property": ["Our DFT code, r²SCAN single point (10 atoms, 48 k-points): 10 s on 4 vCPUs (AMD EPYC).", "Our DFT code, HSE06 single point with band energies (10 atoms, 48 k-points, bands at 3 k-points): 65 s on 16 vCPUs (AMD EPYC).", "Our DFT code, r²SCAN single point with band energies (10 atoms, 100 k-points, bands at 4 k-points): 10 s on 4 vCPUs (AMD EPYC).", "Our DFT code, r²SCAN DFPT Γ-point phonons, permittivity and Born charges with their ground state (10 atoms, 72 k-points, further k-points of its own for the field's response): 42 s on 16 vCPUs (AMD EPYC).", "pydefect, finite-size charge corrections, 19 runs: 2 to 4 s each on 4 vCPUs, summing to 52 s.", "Its runs, timed or not, include those on the perfect crystal, and the semilocal search for the defect's structures."]}}